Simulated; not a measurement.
{"material": "CaAg on Si(001)", "family": "metallic compounds on silicon and germanium", "design": {"semiconductor": "Si", "face": "(001)", "contact": "CaAg"}, "name": "CaAg on Si(001)", "semiconductor": "Si", "semiconductor_face": "(001)", "contact": "CaAg", "contact_structure": "relaxed from COD 1509163", "contact_space_group": "Cmcm", "spin": "none, so any magnetic order is left out", "terminating_element": null, "segregated_element": null, "method": "Periodic cells of alternating semiconductor and contact, each with two interfaces and its own orientation of the contact, which takes the strain. The learned potential PET-MAD chose each cell's endings and arrangement. Our DFT code then relaxed all but the semiconductor's middle in r²SCAN (PAW, 480 eV). A barrier joins r²SCAN's Fermi level to the bulk's HSE06 band edges through the electrostatic potential in that middle, with spin–orbit coupling in the valence edge. It and the interface energy are means of the cell's two interfaces. The interface energy is against the bulk semiconductor and the strained contact, whose strain energy is the learned potential's, at the chemical potentials given, which are in the middle of any range that is left free, and against the pure element for any added atoms. That with no reservoir has each cell at the potentials that favour it least, of those that the two crystals allow. A relaxation has settled once its forces are under 0.12 eV/Å and the next step promises under 0.03 eV, or once they are under 0.35 eV/Å and two steps have gained under 0.03 eV.", "check_against_measurements": {"summary": "This method failed its comparison with measurements on such contacts. Against published barriers of 12 compound contacts on Si and Ge, half of them sputtered nitrides and most with one reading, it was 0.30 eV off (root mean square). The difference between two contacts was 0.36 eV off, which is worse than the 0.26 eV of predicting none, and had the right sign in only 7 of 18 pairs that differ by 0.2 eV or more. Three of the nitrides, including the worst miss, had an amorphous layer at the interface, which the calculation lacks, but it fails without them too. SiGe and interface energies are unchecked. So these values are this method's, and aren't known to be a real contact's.", "properties": {}}, "notes": ["every interface is clean and at 0 K; the search lets the outer 3 to 4 Å of each crystal mix, which for a reactive metal can take up most or all of the contact, as that may be only 11 Å thick", "the search is short and can miss the lowest arrangement, and the barriers have no image lowering or band bending", "the k-mesh is shifted to leave out the zone's centre, so states at a band's very edge aren't sampled; a negative barrier means that the Fermi level lies in the band, and its size is rough", "VASP supplied the band edges' small steps from the k-mesh to the true extrema, and the spin–orbit shift"], "caution": "Some of these results are doubtful; see the notes after them.", "electron_barrier_eV": 0.11, "hole_barrier_eV": 1.01, "hse06_band_gap_eV": 1.12, "interface_energy_J_per_m2": -0.02, "interface_energy_with_no_reservoir_J_per_m2": 0.16, "values_are": "means over the cells", "cells_without_a_result": 0, "barrier_standard_error_eV": 0.07, "barrier_standard_error_is": "from the 0.14 eV by which such a contact's cells usually scatter", "chemical_potentials_against_the_elements_eV": {"Si": 0.0, "Ca": -0.31, "Ag": -0.31}, "cells": [{"contact_face": "(010)", "contact_strains_percent": [4.7, -6.9], "area_angstrom2": 74.0, "formula": "Ag16Ca24Si89", "electron_barrier_eV": 0.05, "hole_barrier_eV": 1.07, "interface_energy_J_per_m2": -0.11, "k_mesh": [4, 4, 1], "largest_force_eV_per_angstrom": 0.07, "relaxation_settled": true, "thickest_mixed_layer_angstrom": 1.5, "contact_atoms": 40, "contact_atoms_over_3.6_angstrom_from_the_semiconductors": 21, "structure_from_the_learned_potential": {"lattice_angstrom": [[3.846, 7.693, 0.0], [-7.693, 3.846, 0.0], [0.497, -0.679, 38.547]], "species": ["Ag", "Ag", "Ag", "Ag", "Ca", "Ca", "Ca", "Ca", "Si", "Si", "Ca", "Ca", "Ca", "Ca", "Si", "Si", "Si", "Si", "Si", "Si", "Si", "Si", "Si", "Si", "Si", "Si", "Si", "Si", "Si", "Si", "Si", "Si", "Si", "Si", "Si", "Si", "Si", "Si", "Si", "Si", "Si", "Si", "Si", "Si", "Si", "Si", "Si", "Si", "Si", "Si", "Si", "Si", "Si", "Si", "Si", "Si", "Si", "Si", "Si", "Si", "Si", "Si", "Si", "Si", "Si", "Si", "Si", "Si", "Si", "Si", "Si", "Si", "Si", "Si", "Si", "Si", "Si", "Si", "Si", "Si", "Si", "Si", "Si", "Si", "Si", "Si", "Si", "Si", "Si", "Si", "Si", "Si", "Si", "Si", "Si", "Si", "Si", "Si", "Si", "Ca", "Ca", "Ca", "Ca", "Si", "Si", "Ca", "Ca", "Ca", "Ca", "Ag", "Ag", "Ag", "Ag", "Ag", "Ag", "Ag", "Ag", "Ca", "Ca", "Ca", "Ca", "Ca", "Ca", "Ca", "Ca", "Ag", "Ag", "Ag", "Ag"], "cartesian_positions_angstrom": [[-2.335, 3.545, -16.06], [-1.1, 6.656, -16.048], [-6.629, 4.96, -15.982], [-3.965, 5.882, -15.925], [1.889, 7.948, -15.72], [0.487, 4.089, -15.449], [-3.321, 8.53, -14.785], [-4.715, 3.024, -14.532], [-0.27, 7.78, -13.839], [-3.693, 11.446, -13.813], [-2.132, 5.436, -13.206], [-5.594, 6.084, -12.951], [-1.99, 1.816, -12.551], [1.944, 6.01, -12.412], [-0.022, 3.88, -11.779], [-3.319, 7.705, -11.576], [-0.811, 7.725, -11.534], [-6.897, 3.794, -11.532], [-4.33, 3.833, -11.524], [0.124, 1.973, -10.295], [-0.131, 5.736, -10.267], [-3.84, 5.784, -10.177], [-0.138, 9.613, -10.178], [-3.692, 9.592, -10.176], [-1.904, 1.884, -8.976], [1.913, 5.813, -8.967], [-5.753, 5.844, -8.808], [-1.944, 5.708, -8.791], [-1.916, 9.618, -8.666], [1.93, 7.696, -7.548], [-1.922, 3.77, -7.507], [1.922, 3.923, -7.507], [-5.764, 3.908, -7.436], [-1.926, 7.641, -7.426], [0.026, 7.686, -6.127], [-3.828, 3.841, -6.114], [-3.865, 7.7, -6.112], [-7.711, 3.855, -6.127], [-0.0, 3.846, -6.136], [0.0, 9.616, -4.76], [-3.846, 5.77, -4.76], [-3.846, 9.616, -4.76], [0.0, 1.923, -4.76], [0.0, 5.77, -4.76], [1.923, 5.77, -3.4], [-1.923, 1.923, -3.4], [-1.923, 5.77, -3.4], [-1.923, 9.616, -3.4], [-5.77, 5.77, -3.4], [1.923, 7.693, -2.04], [-1.923, 3.846, -2.04], [-1.923, 7.693, -2.04], [-5.77, 3.846, -2.04], [-5.77, 7.693, -2.04], [-3.846, 7.693, -0.68], [-7.693, 3.846, -0.68], [0.0, 3.846, -0.68], [0.0, 7.693, -0.68], [-3.846, 3.846, -0.68], [-3.846, 9.616, 0.68], [0.0, 1.923, 0.68], [0.0, 5.77, 0.68], [0.0, 9.616, 0.68], [-3.846, 5.77, 0.68], [-1.923, 5.77, 2.04], [-1.923, 9.616, 2.04], [-5.77, 5.77, 2.04], [1.923, 5.77, 2.04], [-1.923, 1.923, 2.04], [-1.923, 7.693, 3.4], [-5.77, 3.846, 3.4], [-5.77, 7.693, 3.4], [1.923, 7.693, 3.4], [-1.923, 3.846, 3.4], [0.0, 3.846, 4.76], [0.0, 7.693, 4.76], [-3.846, 3.846, 4.76], [-3.846, 7.693, 4.76], [-3.846, 11.539, 4.76], [-0.009, 5.768, 6.168], [-0.066, 9.624, 6.094], [-3.786, 5.762, 6.143], [-3.909, 9.62, 6.129], [0.071, 1.918, 6.085], [-1.916, 1.943, 7.299], [-2.007, 9.636, 7.465], [-5.697, 5.718, 7.475], [1.89, 5.758, 7.566], [-1.894, 5.772, 7.595], [1.896, 7.849, 8.767], [-1.927, 3.698, 8.829], [-5.724, 7.587, 8.884], [-1.963, 7.79, 8.899], [-5.77, 3.816, 8.908], [0.0, 3.183, 10.186], [-0.085, 0.627, 10.195], [0.036, 8.312, 10.2], [-3.799, 3.207, 10.234], [-3.865, 7.666, 10.364], [1.831, 5.965, 11.005], [-1.96, 5.589, 11.168], [-5.48, 5.596, 11.684], [-2.081, 9.549, 11.734], [0.185, 4.013, 12.409], [3.629, 7.695, 12.507], [-2.284, 2.278, 13.23], [-4.368, 8.195, 14.046], [-0.298, 6.26, 14.225], [-6.037, 4.152, 14.651], [-3.233, 5.297, 14.59], [0.517, 3.161, 14.805], [2.531, 7.31, 14.85], [-1.322, 9.018, 14.895], [-1.384, 4.289, 16.55], [-5.149, 6.233, 16.649], [0.619, 8.101, 16.682], [-3.323, 9.985, 16.729], [-4.146, 3.254, 17.452], [-0.403, 1.429, 17.45], [-2.311, 7.144, 17.373], [1.517, 5.204, 17.402], [-1.342, 4.335, 19.857], [-5.133, 6.124, 19.918], [0.511, 8.116, 19.882], [-3.213, 10.025, 19.901], [-4.189, 3.231, 20.708], [-0.31, 1.44, 20.636], [-2.356, 7.143, 20.645], [1.538, 5.224, 20.615]]}, "structure_relaxed_in_r2scan": {"lattice_angstrom": [[3.846, 7.693, 0.0], [-7.693, 3.846, 0.0], [0.486, -0.693, 38.516]], "species": ["Ag", "Ag", "Ag", "Ag", "Ca", "Ca", "Ca", "Ca", "Si", "Si", "Ca", "Ca", "Ca", "Ca", "Si", "Si", "Si", "Si", "Si", "Si", "Si", "Si", "Si", "Si", "Si", "Si", "Si", "Si", "Si", "Si", "Si", "Si", "Si", "Si", "Si", "Si", "Si", "Si", "Si", "Si", "Si", "Si", "Si", "Si", "Si", "Si", "Si", "Si", "Si", "Si", "Si", "Si", "Si", "Si", "Si", "Si", "Si", "Si", "Si", "Si", "Si", "Si", "Si", "Si", "Si", "Si", "Si", "Si", "Si", "Si", "Si", "Si", "Si", "Si", "Si", "Si", "Si", "Si", "Si", "Si", "Si", "Si", "Si", "Si", "Si", "Si", "Si", "Si", "Si", "Si", "Si", "Si", "Si", "Si", "Si", "Si", "Si", "Si", "Si", "Ca", "Ca", "Ca", "Ca", "Si", "Si", "Ca", "Ca", "Ca", "Ca", "Ag", "Ag", "Ag", "Ag", "Ag", "Ag", "Ag", "Ag", "Ca", "Ca", "Ca", "Ca", "Ca", "Ca", "Ca", "Ca", "Ag", "Ag", "Ag", "Ag"], "cartesian_positions_angstrom": [[-2.347, 3.511, -16.064], [-1.064, 6.683, -16.063], [-6.633, 4.924, -16.01], [-3.948, 5.875, -15.918], [1.894, 7.945, -15.734], [0.476, 4.062, -15.511], [-3.338, 8.541, -14.842], [-4.726, 3.005, -14.563], [-0.276, 7.789, -13.823], [-3.683, 11.461, -13.798], [-2.119, 5.421, -13.266], [-5.586, 6.099, -12.965], [-1.983, 1.832, -12.59], [1.94, 6.011, -12.433], [-0.035, 3.881, -11.734], [-3.305, 7.706, -11.556], [-0.81, 7.718, -11.542], [-6.902, 3.799, -11.537], [-4.354, 3.823, -11.51], [0.119, 1.974, -10.282], [-0.127, 5.737, -10.255], [-3.845, 5.779, -10.193], [-0.142, 9.598, -10.168], [-3.691, 9.602, -10.165], [-1.904, 1.886, -8.967], [1.911, 5.806, -8.956], [-5.75, 5.835, -8.808], [-1.952, 5.712, -8.798], [-1.917, 9.615, -8.662], [1.929, 7.694, -7.546], [-1.924, 3.776, -7.505], [1.924, 3.915, -7.502], [-5.768, 3.904, -7.432], [-1.927, 7.64, -7.423], [0.026, 7.685, -6.126], [-3.83, 3.841, -6.113], [-3.865, 7.698, -6.108], [-7.713, 3.854, -6.125], [-0.0, 3.847, -6.134], [0.0, 9.616, -4.76], [-3.846, 5.77, -4.76], [-3.846, 9.616, -4.76], [0.0, 1.923, -4.76], [0.0, 5.77, -4.76], [1.923, 5.77, -3.4], [-1.923, 1.923, -3.4], [-1.923, 5.77, -3.4], [-1.923, 9.616, -3.4], [-5.77, 5.77, -3.4], [1.923, 7.693, -2.04], [-1.923, 3.846, -2.04], [-1.923, 7.693, -2.04], [-5.77, 3.846, -2.04], [-5.77, 7.693, -2.04], [-3.846, 7.693, -0.68], [-7.693, 3.846, -0.68], [0.0, 3.846, -0.68], [0.0, 7.693, -0.68], [-3.846, 3.846, -0.68], [-3.846, 9.616, 0.68], [0.0, 1.923, 0.68], [0.0, 5.77, 0.68], [0.0, 9.616, 0.68], [-3.846, 5.77, 0.68], [-1.923, 5.77, 2.04], [-1.923, 9.616, 2.04], [-5.77, 5.77, 2.04], [1.923, 5.77, 2.04], [-1.923, 1.923, 2.04], [-1.923, 7.693, 3.4], [-5.77, 3.846, 3.4], [-5.77, 7.693, 3.4], [1.923, 7.693, 3.4], [-1.923, 3.846, 3.4], [0.0, 3.846, 4.76], [0.0, 7.693, 4.76], [-3.846, 3.846, 4.76], [-3.846, 7.693, 4.76], [-3.846, 11.539, 4.76], [-0.008, 5.766, 6.163], [-0.066, 9.623, 6.092], [-3.783, 5.763, 6.138], [-3.903, 9.621, 6.127], [0.07, 1.918, 6.082], [-1.914, 1.946, 7.295], [-2.0, 9.635, 7.47], [-5.699, 5.718, 7.466], [1.895, 5.764, 7.557], [-1.893, 5.772, 7.596], [1.898, 7.859, 8.762], [-1.918, 3.69, 8.824], [-5.719, 7.589, 8.862], [-1.957, 7.784, 8.901], [-5.772, 3.822, 8.9], [0.018, 3.202, 10.187], [-0.075, 0.614, 10.203], [0.035, 8.32, 10.19], [-3.81, 3.197, 10.215], [-3.863, 7.644, 10.333], [1.831, 5.954, 10.982], [-1.972, 5.543, 11.2], [-5.479, 5.6, 11.701], [-2.072, 9.514, 11.777], [0.204, 3.987, 12.408], [3.628, 7.684, 12.493], [-2.267, 2.325, 13.444], [-4.384, 8.235, 14.07], [-0.297, 6.257, 14.224], [-6.041, 4.162, 14.661], [-3.25, 5.367, 14.669], [0.531, 3.185, 14.852], [2.53, 7.316, 14.876], [-1.347, 9.002, 14.906], [-1.398, 4.293, 16.52], [-5.149, 6.235, 16.655], [0.601, 8.112, 16.66], [-3.328, 9.989, 16.707], [-4.137, 3.254, 17.453], [-0.416, 1.442, 17.46], [-2.31, 7.148, 17.381], [1.502, 5.224, 17.396], [-1.354, 4.342, 19.86], [-5.115, 6.121, 19.905], [0.509, 8.107, 19.89], [-3.221, 10.011, 19.894], [-4.19, 3.203, 20.722], [-0.307, 1.431, 20.622], [-2.358, 7.157, 20.656], [1.544, 5.213, 20.601]]}}, {"contact_face": "(021)", "contact_strains_percent": [2.3, -3.4], "area_angstrom2": 88.8, "formula": "Ag18Ca25Si109", "electron_barrier_eV": 0.12, "hole_barrier_eV": 1.0, "interface_energy_J_per_m2": -0.03, "k_mesh": [4, 2, 1], "largest_force_eV_per_angstrom": 0.039, "relaxation_settled": true, "thickest_mixed_layer_angstrom": 3.0, "contact_atoms": 43, "contact_atoms_over_3.6_angstrom_from_the_semiconductors": 19, "structure_from_the_learned_potential": {"lattice_angstrom": [[-7.693, 0.0, 0.0], [-3.846, -11.539, 0.0], [1.521, 0.554, 37.628]], "species": ["Ag", "Ag", "Ag", "Si", "Ag", "Ag", "Ca", "Ag", "Ca", "Ca", "Ca", "Ca", "Ca", "Ca", "Si", "Si", "Si", "Si", "Si", "Si", "Si", "Si", "Si", "Si", "Si", "Si", "Si", "Si", "Si", "Si", "Si", "Si", "Si", "Si", "Si", "Si", "Si", "Si", "Si", "Si", "Si", "Si", "Si", "Si", "Si", "Si", "Si", "Si", "Si", "Si", "Si", "Si", "Si", "Si", "Si", "Si", "Si", "Si", "Si", "Si", "Si", "Si", "Si", "Si", "Si", "Si", "Si", "Si", "Si", "Si", "Si", "Si", "Si", "Si", "Si", "Si", "Si", "Si", "Si", "Si", "Si", "Si", "Si", "Si", "Si", "Si", "Si", "Si", "Si", "Si", "Si", "Si", "Si", "Si", "Si", "Si", "Si", "Si", "Si", "Si", "Si", "Si", "Si", "Si", "Si", "Si", "Si", "Si", "Si", "Si", "Si", "Si", "Si", "Si", "Si", "Si", "Si", "Si", "Si", "Si", "Si", "Si", "Ca", "Ca", "Ca", "Ca", "Ca", "Ca", "Ag", "Ag", "Ag", "Ag", "Ag", "Ag", "Ca", "Ca", "Ca", "Ca", "Ca", "Ca", "Ag", "Ag", "Ag", "Ag", "Ag", "Ag", "Ca", "Ca", "Ca", "Ca", "Ca", "Ca"], "cartesian_positions_angstrom": [[-8.024, -7.116, -17.342], [-1.8, -3.207, -17.11], [-6.622, -10.925, -16.831], [-4.042, -10.147, -16.708], [-5.402, -4.187, -16.248], [-9.399, -11.246, -16.064], [-5.443, -7.609, -16.022], [-9.989, -8.087, -15.674], [-7.647, -1.72, -15.172], [-3.719, -1.913, -14.904], [-7.821, -5.436, -14.408], [-7.669, -9.839, -13.948], [-3.776, -5.403, -13.932], [-3.879, -9.899, -13.748], [-9.635, -7.605, -13.135], [-5.798, -7.588, -13.12], [-5.78, -3.181, -12.946], [-5.765, -0.653, -12.909], [-1.868, -3.189, -12.879], [-1.882, -0.673, -12.854], [-7.706, -7.642, -11.698], [-3.864, -7.647, -11.681], [-7.657, -3.708, -11.545], [-3.835, -0.164, -11.532], [-3.844, -3.651, -11.532], [-7.668, -0.193, -11.471], [-7.693, -9.614, -10.338], [-3.842, -9.621, -10.31], [-7.694, -5.739, -10.296], [-3.848, -5.719, -10.299], [-3.849, -1.91, -10.002], [-7.668, -1.967, -9.992], [-5.774, -9.629, -8.936], [-9.606, -9.621, -8.929], [-5.772, -5.749, -8.912], [-1.922, -5.736, -8.913], [-1.915, -1.924, -8.713], [-5.758, -1.926, -8.686], [-5.767, -7.695, -7.553], [-9.615, -7.685, -7.553], [-5.766, -11.491, -7.464], [-9.614, -11.485, -7.458], [-1.924, -3.882, -7.446], [-5.766, -3.893, -7.441], [-7.691, -7.692, -6.161], [-7.693, -3.862, -6.102], [-3.846, -7.694, -6.16], [-3.844, -3.863, -6.099], [-3.843, 0.018, -6.11], [0.001, 0.019, -6.109], [-7.693, -5.77, -4.76], [-7.693, -1.923, -4.76], [-3.846, -5.77, -4.76], [-3.846, -1.923, -4.76], [-7.693, -9.616, -4.76], [-3.846, -9.616, -4.76], [-5.77, -9.616, -3.4], [-5.77, -5.77, -3.4], [-9.616, -9.616, -3.4], [-1.923, -5.77, -3.4], [-1.923, -1.923, -3.4], [-5.77, -1.923, -3.4], [-5.77, -7.693, -2.04], [-5.77, -3.846, -2.04], [-9.616, -7.693, -2.04], [-1.923, -3.846, -2.04], [-1.923, 0.0, -2.04], [-5.77, 0.0, -2.04], [0.0, 0.0, -0.68], [-3.846, -7.693, -0.68], [-3.846, 0.0, -0.68], [-7.693, -7.693, -0.68], [-7.693, -3.846, -0.68], [-3.846, -3.846, -0.68], [-3.846, -9.616, 0.68], [-3.846, -5.77, 0.68], [-7.693, -9.616, 0.68], [-7.693, -5.77, 0.68], [-7.693, -1.923, 0.68], [-3.846, -1.923, 0.68], [-5.77, -1.923, 2.04], [-9.616, -9.616, 2.04], [-1.923, -1.923, 2.04], [-5.77, -9.616, 2.04], [-5.77, -5.77, 2.04], [-1.923, -5.77, 2.04], [-5.77, 0.0, 3.4], [-9.616, -7.693, 3.4], [-1.923, 0.0, 3.4], [-5.77, -7.693, 3.4], [-5.77, -3.846, 3.4], [-1.923, -3.846, 3.4], [-3.846, -3.846, 4.76], [-3.846, 0.0, 4.76], [-7.693, -3.846, 4.76], [0.0, 0.0, 4.76], [-3.846, -7.693, 4.76], [-7.693, -7.693, 4.76], [-3.85, -1.916, 6.169], [-7.7, -9.613, 6.048], [-7.695, -1.922, 6.172], [-3.847, -9.612, 6.031], [-3.843, -5.78, 6.16], [-7.695, -5.782, 6.168], [-5.762, -9.585, 7.318], [-9.633, -9.602, 7.333], [-5.762, -5.778, 7.543], [-5.77, -1.943, 7.567], [-1.929, -1.938, 7.567], [-1.929, -5.8, 7.561], [-9.64, -11.417, 8.774], [-5.757, -11.392, 8.762], [-5.767, -7.794, 8.807], [-9.642, -7.829, 8.846], [-5.756, -3.884, 8.962], [-1.939, -3.891, 8.96], [-7.702, -10.909, 10.063], [-7.668, -8.28, 10.147], [-3.848, -10.938, 10.158], [-3.904, -8.295, 10.214], [-7.69, -3.929, 10.367], [-3.844, -3.962, 10.427], [-1.958, -1.71, 11.153], [-5.615, -1.747, 11.282], [-9.634, -5.987, 11.497], [-5.874, -5.963, 11.655], [-9.577, -9.569, 11.999], [-5.884, -9.875, 12.129], [-7.815, -3.315, 12.899], [-4.132, -7.853, 13.219], [-7.452, -0.34, 13.095], [-3.372, -3.64, 13.214], [-8.219, -11.472, 13.837], [-9.296, -7.445, 14.207], [-1.881, -1.357, 15.054], [-6.808, -8.794, 15.393], [-8.382, -4.861, 15.431], [-10.642, -9.963, 15.466], [-4.264, -5.881, 15.493], [-5.749, -2.248, 15.275], [-8.081, -11.42, 16.751], [-9.374, -7.344, 16.969], [-3.166, -3.404, 16.935], [-5.406, -10.761, 17.401], [-6.701, -6.526, 17.499], [-8.172, -2.662, 17.628], [-6.687, -0.247, 18.87], [-4.168, -8.26, 18.531], [-5.554, -4.036, 18.886], [-7.863, -9.08, 19.07], [-9.294, -5.154, 19.341], [-2.858, -1.295, 19.242]]}, "structure_relaxed_in_r2scan": {"lattice_angstrom": [[-7.693, 0.0, 0.0], [-3.846, -11.539, 0.0], [1.516, 0.543, 37.647]], "species": ["Ag", "Ag", "Ag", "Si", "Ag", "Ag", "Ca", "Ag", "Ca", "Ca", "Ca", "Ca", "Ca", "Ca", "Si", "Si", "Si", "Si", "Si", "Si", "Si", "Si", "Si", "Si", "Si", "Si", "Si", "Si", "Si", "Si", "Si", "Si", "Si", "Si", "Si", "Si", "Si", "Si", "Si", "Si", "Si", "Si", "Si", "Si", "Si", "Si", "Si", "Si", "Si", "Si", "Si", "Si", "Si", "Si", "Si", "Si", "Si", "Si", "Si", "Si", "Si", "Si", "Si", "Si", "Si", "Si", "Si", "Si", "Si", "Si", "Si", "Si", "Si", "Si", "Si", "Si", "Si", "Si", "Si", "Si", "Si", "Si", "Si", "Si", "Si", "Si", "Si", "Si", "Si", "Si", "Si", "Si", "Si", "Si", "Si", "Si", "Si", "Si", "Si", "Si", "Si", "Si", "Si", "Si", "Si", "Si", "Si", "Si", "Si", "Si", "Si", "Si", "Si", "Si", "Si", "Si", "Si", "Si", "Si", "Si", "Si", "Si", "Ca", "Ca", "Ca", "Ca", "Ca", "Ca", "Ag", "Ag", "Ag", "Ag", "Ag", "Ag", "Ca", "Ca", "Ca", "Ca", "Ca", "Ca", "Ag", "Ag", "Ag", "Ag", "Ag", "Ag", "Ca", "Ca", "Ca", "Ca", "Ca", "Ca"], "cartesian_positions_angstrom": [[-8.051, -7.079, -17.333], [-1.801, -3.194, -17.167], [-6.625, -10.913, -16.87], [-4.036, -10.16, -16.738], [-5.377, -4.18, -16.281], [-9.402, -11.228, -16.111], [-5.452, -7.606, -16.039], [-9.996, -8.131, -15.698], [-7.624, -1.714, -15.224], [-3.693, -1.903, -14.956], [-7.817, -5.428, -14.426], [-7.683, -9.85, -13.999], [-3.776, -5.41, -13.96], [-3.881, -9.921, -13.76], [-9.639, -7.603, -13.141], [-5.795, -7.598, -13.114], [-5.785, -3.168, -12.947], [-5.772, -0.674, -12.896], [-1.865, -3.184, -12.873], [-1.878, -0.692, -12.842], [-7.716, -7.649, -11.708], [-3.858, -7.652, -11.678], [-7.656, -3.71, -11.545], [-3.837, -0.167, -11.539], [-3.847, -3.662, -11.546], [-7.667, -0.198, -11.46], [-7.693, -9.616, -10.34], [-3.85, -9.623, -10.306], [-7.692, -5.747, -10.302], [-3.852, -5.726, -10.298], [-3.85, -1.919, -10.017], [-7.671, -1.975, -9.991], [-5.78, -9.629, -8.932], [-9.608, -9.622, -8.936], [-5.773, -5.752, -8.911], [-1.922, -5.742, -8.919], [-1.92, -1.929, -8.71], [-5.757, -1.93, -8.686], [-5.769, -7.696, -7.551], [-9.614, -7.688, -7.556], [-5.768, -11.493, -7.465], [-9.613, -11.484, -7.462], [-1.926, -3.89, -7.449], [-5.766, -3.898, -7.441], [-7.693, -7.692, -6.158], [-7.694, -3.862, -6.101], [-3.844, -7.694, -6.159], [-3.844, -3.864, -6.098], [-3.844, 0.018, -6.109], [0.001, 0.018, -6.11], [-7.693, -5.77, -4.76], [-7.693, -1.923, -4.76], [-3.846, -5.77, -4.76], [-3.846, -1.923, -4.76], [-7.693, -9.616, -4.76], [-3.846, -9.616, -4.76], [-5.77, -9.616, -3.4], [-5.77, -5.77, -3.4], [-9.616, -9.616, -3.4], [-1.923, -5.77, -3.4], [-1.923, -1.923, -3.4], [-5.77, -1.923, -3.4], [-5.77, -7.693, -2.04], [-5.77, -3.846, -2.04], [-9.616, -7.693, -2.04], [-1.923, -3.846, -2.04], [-1.923, 0.0, -2.04], [-5.77, 0.0, -2.04], [0.0, 0.0, -0.68], [-3.846, -7.693, -0.68], [-3.846, 0.0, -0.68], [-7.693, -7.693, -0.68], [-7.693, -3.846, -0.68], [-3.846, -3.846, -0.68], [-3.846, -9.616, 0.68], [-3.846, -5.77, 0.68], [-7.693, -9.616, 0.68], [-7.693, -5.77, 0.68], [-7.693, -1.923, 0.68], [-3.846, -1.923, 0.68], [-5.77, -1.923, 2.04], [-9.616, -9.616, 2.04], [-1.923, -1.923, 2.04], [-5.77, -9.616, 2.04], [-5.77, -5.77, 2.04], [-1.923, -5.77, 2.04], [-5.77, 0.0, 3.4], [-9.616, -7.693, 3.4], [-1.923, 0.0, 3.4], [-5.77, -7.693, 3.4], [-5.77, -3.846, 3.4], [-1.923, -3.846, 3.4], [-3.846, -3.846, 4.76], [-3.846, 0.0, 4.76], [-7.693, -3.846, 4.76], [0.0, 0.0, 4.76], [-3.846, -7.693, 4.76], [-7.693, -7.693, 4.76], [-3.849, -1.915, 6.17], [-7.699, -9.611, 6.046], [-7.693, -1.919, 6.173], [-3.843, -9.61, 6.03], [-3.842, -5.784, 6.16], [-7.694, -5.785, 6.166], [-5.76, -9.579, 7.323], [-9.629, -9.596, 7.343], [-5.763, -5.772, 7.543], [-5.77, -1.944, 7.567], [-1.927, -1.941, 7.569], [-1.925, -5.799, 7.566], [-9.64, -11.412, 8.777], [-5.751, -11.388, 8.761], [-5.757, -7.794, 8.817], [-9.637, -7.834, 8.862], [-5.756, -3.883, 8.965], [-1.934, -3.891, 8.963], [-7.695, -10.897, 10.06], [-7.656, -8.3, 10.146], [-3.848, -10.909, 10.16], [-3.902, -8.331, 10.223], [-7.684, -3.917, 10.373], [-3.848, -3.949, 10.418], [-1.963, -1.707, 11.192], [-5.614, -1.741, 11.328], [-9.636, -5.965, 11.516], [-5.864, -5.936, 11.703], [-9.556, -9.581, 12.026], [-5.89, -9.904, 12.193], [-7.834, -3.295, 12.943], [-4.112, -7.865, 13.194], [-7.436, -0.342, 13.136], [-3.356, -3.653, 13.318], [-8.252, -11.472, 13.885], [-9.313, -7.431, 14.208], [-1.883, -1.32, 15.083], [-6.815, -8.797, 15.416], [-8.387, -4.853, 15.468], [-10.646, -9.951, 15.471], [-4.255, -5.917, 15.512], [-5.761, -2.264, 15.278], [-8.072, -11.435, 16.758], [-9.352, -7.361, 16.962], [-3.183, -3.39, 16.915], [-5.417, -10.733, 17.431], [-6.702, -6.527, 17.524], [-8.195, -2.66, 17.652], [-6.683, -0.256, 18.847], [-4.171, -8.248, 18.523], [-5.559, -4.056, 18.888], [-7.837, -9.062, 19.067], [-9.324, -5.166, 19.331], [-2.87, -1.291, 19.236]]}}, {"contact_face": "(130)", "contact_strains_percent": [2.9, -6.9], "area_angstrom2": 74.0, "formula": "Ag16Ca22Si83", "electron_barrier_eV": 0.07, "hole_barrier_eV": 1.05, "interface_energy_J_per_m2": 0.01, "k_mesh": [4, 4, 1], "largest_force_eV_per_angstrom": 0.042, "relaxation_settled": true, "thickest_mixed_layer_angstrom": 2.8, "contact_atoms": 38, "contact_atoms_over_3.6_angstrom_from_the_semiconductors": 15, "structure_from_the_learned_potential": {"lattice_angstrom": [[3.846, 7.693, 0.0], [-7.693, 3.846, 0.0], [-3.506, 2.41, 36.089]], "species": ["Ca", "Ca", "Ca", "Ca", "Ag", "Ag", "Ag", "Ag", "Si", "Ca", "Ca", "Ca", "Ca", "Ca", "Si", "Si", "Si", "Si", "Si", "Si", "Si", "Si", "Si", "Si", "Si", "Si", "Si", "Si", "Si", "Si", "Si", "Si", "Si", "Si", "Si", "Si", "Si", "Si", "Si", "Si", "Si", "Si", "Si", "Si", "Si", "Si", "Si", "Si", "Si", "Si", "Si", "Si", "Si", "Si", "Si", "Si", "Si", "Si", "Si", "Si", "Si", "Si", "Si", "Si", "Si", "Si", "Si", "Si", "Si", "Si", "Si", "Si", "Si", "Si", "Si", "Si", "Si", "Si", "Si", "Si", "Si", "Si", "Si", "Si", "Si", "Si", "Si", "Si", "Si", "Si", "Si", "Si", "Si", "Si", "Ca", "Ca", "Ca", "Ca", "Ca", "Si", "Ag", "Ag", "Si", "Ag", "Ag", "Ca", "Ca", "Ca", "Ca", "Ag", "Ag", "Ag", "Ag", "Ca", "Ca", "Ca", "Ca", "Ag", "Ag", "Ag", "Ag"], "cartesian_positions_angstrom": [[-2.766, 6.958, -15.375], [1.218, 4.901, -15.108], [-5.978, 4.943, -15.091], [-2.326, 3.166, -14.766], [-0.001, 7.666, -14.35], [-3.543, 9.829, -14.157], [-3.68, 5.527, -12.91], [0.062, 2.345, -12.889], [-0.243, 5.686, -12.549], [2.131, 7.646, -12.286], [-2.176, 7.946, -11.866], [-5.536, 3.667, -11.721], [1.965, 4.027, -11.333], [-1.898, 3.729, -11.035], [-3.836, 5.849, -10.315], [-0.029, 6.426, -10.232], [0.028, 9.074, -10.21], [0.022, 1.413, -10.219], [-3.843, 10.116, -10.178], [-5.73, 5.718, -8.886], [1.913, 5.894, -8.857], [-1.956, 5.872, -8.876], [-1.899, 9.616, -8.836], [-1.909, 1.78, -8.806], [1.886, 3.86, -7.576], [-1.89, 3.851, -7.57], [-5.696, 3.845, -7.465], [-1.985, 7.717, -7.437], [1.925, 7.674, -7.339], [-0.046, 7.697, -6.089], [-3.786, 3.848, -6.132], [-3.912, 7.698, -6.132], [-7.634, 3.839, -6.099], [0.0, 3.848, -6.161], [0.0, 9.616, -4.76], [-3.846, 5.77, -4.76], [-3.846, 9.616, -4.76], [0.0, 1.923, -4.76], [0.0, 5.77, -4.76], [1.923, 5.77, -3.4], [-1.923, 1.923, -3.4], [-1.923, 5.77, -3.4], [-1.923, 9.616, -3.4], [-5.77, 5.77, -3.4], [1.923, 7.693, -2.04], [-1.923, 3.846, -2.04], [-1.923, 7.693, -2.04], [-5.77, 3.846, -2.04], [-5.77, 7.693, -2.04], [-3.846, 7.693, -0.68], [-7.693, 3.846, -0.68], [0.0, 3.846, -0.68], [0.0, 7.693, -0.68], [-3.846, 3.846, -0.68], [-3.846, 9.616, 0.68], [0.0, 1.923, 0.68], [0.0, 5.77, 0.68], [0.0, 9.616, 0.68], [-3.846, 5.77, 0.68], [-1.923, 5.77, 2.04], [-1.923, 9.616, 2.04], [-5.77, 5.77, 2.04], [1.923, 5.77, 2.04], [-1.923, 1.923, 2.04], [-1.923, 7.693, 3.4], [-5.77, 3.846, 3.4], [-5.77, 7.693, 3.4], [1.923, 7.693, 3.4], [-1.923, 3.846, 3.4], [0.0, 3.846, 4.76], [0.0, 7.693, 4.76], [-3.846, 3.846, 4.76], [-3.846, 7.693, 4.76], [-3.846, 11.539, 4.76], [0.069, 5.773, 6.125], [-0.061, 9.618, 6.135], [-3.786, 5.765, 6.098], [-3.853, 9.616, 6.17], [-0.073, 1.923, 6.085], [-5.787, 5.762, 7.302], [-1.997, 1.929, 7.469], [-1.834, 5.742, 7.458], [-1.954, 9.619, 7.575], [1.946, 5.78, 7.583], [-5.797, 7.552, 8.778], [-5.779, 3.993, 8.814], [-1.915, 3.836, 8.861], [-1.87, 7.611, 8.885], [1.892, 7.779, 8.927], [-3.879, 7.129, 10.118], [-3.872, 4.414, 10.169], [0.012, 0.692, 10.218], [0.026, 3.256, 10.231], [0.021, 7.723, 10.38], [-1.928, 9.763, 11.123], [1.938, 5.646, 11.223], [-1.662, 5.547, 11.61], [-2.144, 2.115, 12.106], [-5.323, 5.888, 12.472], [-7.626, 3.922, 12.55], [-0.197, 7.642, 13.043], [-3.799, 9.218, 13.415], [-2.586, 7.13, 13.992], [0.03, 2.632, 14.409], [-3.5, 4.774, 14.631], [2.461, 7.613, 15.132], [-1.226, 9.616, 15.138], [-0.644, 5.504, 15.468], [-4.861, 7.542, 15.75], [-2.271, 2.72, 16.01], [-6.108, 4.666, 15.896], [-2.26, 7.54, 17.405], [1.599, 5.724, 17.607], [-3.789, 4.618, 17.965], [0.101, 2.611, 17.958], [0.535, 8.525, 18.513], [-3.201, 10.353, 18.47], [-0.932, 5.51, 18.735], [-4.671, 7.453, 18.905], [-4.741, 2.734, 20.614], [-0.851, 0.652, 20.439]]}, "structure_relaxed_in_r2scan": {"lattice_angstrom": [[3.846, 7.693, 0.0], [-7.693, 3.846, 0.0], [-3.497, 2.417, 36.164]], "species": ["Ca", "Ca", "Ca", "Ca", "Ag", "Ag", "Ag", "Ag", "Si", "Ca", "Ca", "Ca", "Ca", "Ca", "Si", "Si", "Si", "Si", "Si", "Si", "Si", "Si", "Si", "Si", "Si", "Si", "Si", "Si", "Si", "Si", "Si", "Si", "Si", "Si", "Si", "Si", "Si", "Si", "Si", "Si", "Si", "Si", "Si", "Si", "Si", "Si", "Si", "Si", "Si", "Si", "Si", "Si", "Si", "Si", "Si", "Si", "Si", "Si", "Si", "Si", "Si", "Si", "Si", "Si", "Si", "Si", "Si", "Si", "Si", "Si", "Si", "Si", "Si", "Si", "Si", "Si", "Si", "Si", "Si", "Si", "Si", "Si", "Si", "Si", "Si", "Si", "Si", "Si", "Si", "Si", "Si", "Si", "Si", "Si", "Ca", "Ca", "Ca", "Ca", "Ca", "Si", "Ag", "Ag", "Si", "Ag", "Ag", "Ca", "Ca", "Ca", "Ca", "Ag", "Ag", "Ag", "Ag", "Ca", "Ca", "Ca", "Ca", "Ag", "Ag", "Ag", "Ag"], "cartesian_positions_angstrom": [[-2.776, 6.943, -15.391], [1.23, 4.875, -15.134], [-5.97, 4.938, -15.11], [-2.321, 3.159, -14.788], [0.0, 7.624, -14.411], [-3.53, 9.842, -14.21], [-3.659, 5.499, -12.939], [0.074, 2.308, -12.889], [-0.242, 5.682, -12.542], [2.13, 7.648, -12.351], [-2.173, 7.957, -11.883], [-5.53, 3.676, -11.767], [1.968, 4.024, -11.366], [-1.913, 3.719, -11.069], [-3.834, 5.866, -10.306], [-0.029, 6.424, -10.252], [0.025, 9.053, -10.194], [0.011, 1.345, -10.194], [-3.855, 10.209, -10.137], [-5.728, 5.712, -8.89], [1.894, 5.904, -8.85], [-1.958, 5.878, -8.873], [-1.901, 9.623, -8.843], [-1.913, 1.77, -8.798], [1.883, 3.854, -7.573], [-1.887, 3.855, -7.569], [-5.692, 3.846, -7.464], [-1.99, 7.725, -7.44], [1.913, 7.673, -7.333], [-0.054, 7.699, -6.084], [-3.783, 3.846, -6.13], [-3.915, 7.695, -6.13], [-7.637, 3.839, -6.102], [0.0, 3.849, -6.156], [0.0, 9.616, -4.76], [-3.846, 5.77, -4.76], [-3.846, 9.616, -4.76], [0.0, 1.923, -4.76], [0.0, 5.77, -4.76], [1.923, 5.77, -3.4], [-1.923, 1.923, -3.4], [-1.923, 5.77, -3.4], [-1.923, 9.616, -3.4], [-5.77, 5.77, -3.4], [1.923, 7.693, -2.04], [-1.923, 3.846, -2.04], [-1.923, 7.693, -2.04], [-5.77, 3.846, -2.04], [-5.77, 7.693, -2.04], [-3.846, 7.693, -0.68], [-7.693, 3.846, -0.68], [0.0, 3.846, -0.68], [0.0, 7.693, -0.68], [-3.846, 3.846, -0.68], [-3.846, 9.616, 0.68], [0.0, 1.923, 0.68], [0.0, 5.77, 0.68], [0.0, 9.616, 0.68], [-3.846, 5.77, 0.68], [-1.923, 5.77, 2.04], [-1.923, 9.616, 2.04], [-5.77, 5.77, 2.04], [1.923, 5.77, 2.04], [-1.923, 1.923, 2.04], [-1.923, 7.693, 3.4], [-5.77, 3.846, 3.4], [-5.77, 7.693, 3.4], [1.923, 7.693, 3.4], [-1.923, 3.846, 3.4], [0.0, 3.846, 4.76], [0.0, 7.693, 4.76], [-3.846, 3.846, 4.76], [-3.846, 7.693, 4.76], [-3.846, 11.539, 4.76], [0.066, 5.77, 6.126], [-0.062, 9.615, 6.131], [-3.79, 5.766, 6.096], [-3.852, 9.615, 6.164], [-0.078, 1.925, 6.079], [-5.794, 5.77, 7.294], [-2.0, 1.939, 7.468], [-1.842, 5.755, 7.458], [-1.956, 9.617, 7.568], [1.947, 5.785, 7.578], [-5.791, 7.548, 8.77], [-5.8, 4.0, 8.794], [-1.928, 3.849, 8.849], [-1.872, 7.612, 8.895], [1.893, 7.787, 8.918], [-3.885, 7.101, 10.112], [-3.892, 4.457, 10.134], [0.012, 0.712, 10.231], [0.007, 3.261, 10.195], [0.029, 7.745, 10.37], [-1.903, 9.804, 11.138], [1.94, 5.677, 11.268], [-1.657, 5.542, 11.606], [-2.132, 2.131, 12.197], [-5.32, 5.92, 12.511], [-7.605, 3.944, 12.522], [-0.197, 7.642, 13.04], [-3.779, 9.238, 13.414], [-2.587, 7.137, 13.926], [0.06, 2.626, 14.506], [-3.49, 4.78, 14.639], [2.466, 7.601, 15.135], [-1.21, 9.568, 15.194], [-0.658, 5.52, 15.486], [-4.812, 7.539, 15.781], [-2.286, 2.703, 15.997], [-6.072, 4.641, 15.913], [-2.25, 7.531, 17.471], [1.59, 5.677, 17.66], [-3.771, 4.605, 17.974], [0.092, 2.594, 17.947], [0.551, 8.543, 18.537], [-3.194, 10.347, 18.51], [-0.911, 5.522, 18.778], [-4.656, 7.47, 18.95], [-4.734, 2.736, 20.668], [-0.849, 0.638, 20.481]]}}, {"contact_face": "(001)", "contact_strains_percent": [2.1, -6.3], "area_angstrom2": 88.8, "formula": "Ag29Ca31Si108", "electron_barrier_eV": 0.18, "hole_barrier_eV": 0.94, "interface_energy_J_per_m2": 0.05, "rough_electron_barriers_at_the_semiconductors_upper_and_lower_faces_from_the_field_in_its_middle_eV": [0.29, 0.08], "k_mesh": [4, 2, 1], "largest_force_eV_per_angstrom": 0.043, "relaxation_settled": true, "thickest_mixed_layer_angstrom": 0.0, "contact_atoms": 60, "contact_atoms_over_3.6_angstrom_from_the_semiconductors": 40, "structure_from_the_learned_potential": {"lattice_angstrom": [[7.693, 0.0, 0.0], [0.0, 11.539, 0.0], [-1.878, -3.853, 41.803]], "species": ["Ag", "Ag", "Ca", "Ca", "Ca", "Ca", "Ag", "Ag", "Ag", "Ag", "Ag", "Ag", "Ca", "Ca", "Ca", "Ca", "Ca", "Ca", "Si", "Si", "Si", "Si", "Si", "Si", "Si", "Si", "Si", "Si", "Si", "Si", "Si", "Si", "Si", "Si", "Si", "Si", "Si", "Si", "Si", "Si", "Si", "Si", "Si", "Si", "Si", "Si", "Si", "Si", "Si", "Si", "Si", "Si", "Si", "Si", "Si", "Si", "Si", "Si", "Si", "Si", "Si", "Si", "Si", "Si", "Si", "Si", "Si", "Si", "Si", "Si", "Si", "Si", "Si", "Si", "Si", "Si", "Si", "Si", "Si", "Si", "Si", "Si", "Si", "Si", "Si", "Si", "Si", "Si", "Si", "Si", "Si", "Si", "Si", "Si", "Si", "Si", "Si", "Si", "Si", "Si", "Si", "Si", "Si", "Si", "Si", "Si", "Si", "Si", "Si", "Si", "Si", "Si", "Si", "Si", "Si", "Si", "Si", "Si", "Si", "Si", "Si", "Si", "Si", "Si", "Si", "Si", "Ca", "Ca", "Ca", "Ca", "Ca", "Ag", "Ag", "Ag", "Ag", "Ag", "Ca", "Ag", "Ag", "Ca", "Ag", "Ca", "Ag", "Ca", "Ca", "Ca", "Ca", "Ca", "Ag", "Ag", "Ag", "Ag", "Ca", "Ca", "Ca", "Ca", "Ag", "Ag", "Ag", "Ag", "Ca", "Ca", "Ca", "Ca", "Ag", "Ag", "Ag", "Ag"], "cartesian_positions_angstrom": [[3.858, 7.048, -14.906], [7.684, 7.05, -14.904], [3.847, 10.286, -14.924], [7.69, 10.292, -14.911], [5.768, 4.397, -14.836], [1.923, 4.402, -14.838], [1.934, 1.191, -14.673], [5.763, 1.19, -14.672], [0.0, 2.372, -12.932], [3.844, 2.381, -12.924], [7.69, 5.428, -12.642], [3.844, 5.427, -12.642], [5.768, 7.782, -12.434], [1.922, 7.781, -12.442], [1.924, 11.375, -11.513], [5.768, 11.375, -11.512], [5.771, 3.961, -10.966], [1.922, 3.961, -10.966], [3.848, 1.739, -10.312], [7.695, 1.738, -10.313], [7.695, 9.022, -10.248], [3.847, 9.022, -10.248], [7.695, 6.458, -10.19], [3.848, 6.458, -10.19], [5.771, 9.501, -8.871], [1.925, 9.501, -8.87], [5.773, 1.854, -8.885], [1.926, 1.854, -8.884], [5.773, 5.96, -8.819], [1.926, 5.96, -8.818], [5.774, 3.872, -7.576], [1.927, 3.872, -7.576], [5.772, 11.484, -7.525], [1.926, 11.485, -7.525], [5.771, 7.734, -7.346], [1.924, 7.734, -7.345], [3.849, -0.022, -6.149], [3.85, 3.861, -6.176], [3.848, 7.702, -6.051], [0.002, -0.022, -6.149], [0.003, 3.861, -6.175], [0.001, 7.702, -6.051], [3.846, 1.923, -4.76], [3.846, 5.77, -4.76], [3.846, 9.616, -4.76], [0.0, 1.923, -4.76], [0.0, 5.77, -4.76], [0.0, 9.616, -4.76], [5.77, 9.616, -3.4], [5.77, 1.923, -3.4], [5.77, 5.77, -3.4], [1.923, 9.616, -3.4], [1.923, 1.923, -3.4], [1.923, 5.77, -3.4], [5.77, 11.539, -2.04], [5.77, 3.846, -2.04], [5.77, 7.693, -2.04], [1.923, 11.539, -2.04], [1.923, 3.846, -2.04], [1.923, 7.693, -2.04], [0.0, 7.693, -0.68], [0.0, 0.0, -0.68], [0.0, 3.846, -0.68], [3.846, 7.693, -0.68], [3.846, 0.0, -0.68], [3.846, 3.846, -0.68], [0.0, 9.616, 0.68], [0.0, 1.923, 0.68], [0.0, 5.77, 0.68], [3.846, 9.616, 0.68], [3.846, 1.923, 0.68], [3.846, 5.77, 0.68], [1.923, 5.77, 2.04], [1.923, 9.616, 2.04], [1.923, 1.923, 2.04], [5.77, 5.77, 2.04], [5.77, 9.616, 2.04], [5.77, 1.923, 2.04], [1.923, 7.693, 3.4], [1.923, 11.539, 3.4], [1.923, 3.846, 3.4], [5.77, 7.693, 3.4], [5.77, 11.539, 3.4], [5.77, 3.846, 3.4], [3.846, 3.846, 4.76], [3.846, 7.693, 4.76], [3.846, 0.0, 4.76], [0.0, 3.846, 4.76], [0.0, 7.693, 4.76], [0.0, 0.0, 4.76], [3.845, 5.76, 6.097], [3.845, 9.628, 6.121], [3.845, 1.92, 6.161], [7.691, 5.759, 6.093], [7.691, 9.628, 6.117], [7.691, 1.92, 6.155], [1.918, 5.738, 7.433], [5.771, 5.739, 7.435], [1.918, 9.64, 7.478], [5.771, 9.639, 7.48], [1.916, 1.921, 7.549], [5.773, 1.919, 7.551], [1.91, 7.667, 8.738], [5.772, 7.668, 8.744], [1.914, 3.883, 8.881], [5.773, 3.883, 8.882], [1.914, 11.518, 8.926], [5.775, 11.515, 8.93], [3.837, 7.616, 10.042], [7.69, 7.624, 10.07], [3.843, 3.91, 10.238], [-0.003, 3.927, 10.263], [3.843, 11.515, 10.303], [0.0, 11.505, 10.335], [3.832, 9.415, 11.496], [0.004, 9.4, 11.555], [3.853, 2.001, 11.596], [3.827, 5.868, 11.605], [0.005, 2.009, 11.609], [7.689, 5.888, 11.642], [5.702, 8.943, 12.909], [1.985, 8.93, 12.944], [1.943, 2.197, 12.979], [5.762, 2.2, 12.983], [5.704, 6.37, 13.0], [1.96, 6.359, 13.028], [3.868, 11.337, 13.715], [0.017, 11.367, 13.723], [0.013, 4.022, 14.498], [3.856, 4.168, 14.52], [7.661, 7.8, 14.703], [4.075, 7.645, 15.06], [1.994, 1.487, 15.376], [5.75, 1.485, 15.382], [2.01, 9.983, 15.775], [5.757, 10.06, 15.853], [2.037, 6.425, 17.466], [1.983, 3.238, 17.483], [5.809, 3.233, 17.495], [0.043, 0.55, 17.538], [0.061, 8.88, 17.555], [5.772, 6.414, 17.567], [3.878, 8.906, 17.578], [3.877, 0.586, 17.628], [1.977, 9.67, 19.913], [5.81, 9.653, 19.9], [3.887, 3.919, 19.894], [0.056, 3.958, 19.85], [1.921, 1.441, 19.9], [5.857, 1.442, 19.897], [3.862, 7.186, 19.9], [0.082, 7.19, 19.87], [1.965, 6.401, 22.266], [5.82, 6.404, 22.236], [3.893, 0.622, 22.243], [0.042, 0.594, 22.269], [1.946, 3.127, 22.241], [5.843, 3.131, 22.235], [3.897, 8.905, 22.282], [0.045, 8.896, 22.27], [1.969, 9.655, 24.676], [5.816, 9.66, 24.685], [3.896, 3.935, 24.561], [0.044, 3.937, 24.586], [1.971, 1.415, 24.602], [5.81, 1.416, 24.602], [3.9, 7.218, 24.626], [0.036, 7.22, 24.629]]}, "structure_relaxed_in_r2scan": {"lattice_angstrom": [[7.693, 0.0, 0.0], [0.0, 11.539, 0.0], [-1.879, -3.853, 41.751]], "species": ["Ag", "Ag", "Ca", "Ca", "Ca", "Ca", "Ag", "Ag", "Ag", "Ag", "Ag", "Ag", "Ca", "Ca", "Ca", "Ca", "Ca", "Ca", "Si", "Si", "Si", "Si", "Si", "Si", "Si", "Si", "Si", "Si", "Si", "Si", "Si", "Si", "Si", "Si", "Si", "Si", "Si", "Si", "Si", "Si", "Si", "Si", "Si", "Si", "Si", "Si", "Si", "Si", "Si", "Si", "Si", "Si", "Si", "Si", "Si", "Si", "Si", "Si", "Si", "Si", "Si", "Si", "Si", "Si", "Si", "Si", "Si", "Si", "Si", "Si", "Si", "Si", "Si", "Si", "Si", "Si", "Si", "Si", "Si", "Si", "Si", "Si", "Si", "Si", "Si", "Si", "Si", "Si", "Si", "Si", "Si", "Si", "Si", "Si", "Si", "Si", "Si", "Si", "Si", "Si", "Si", "Si", "Si", "Si", "Si", "Si", "Si", "Si", "Si", "Si", "Si", "Si", "Si", "Si", "Si", "Si", "Si", "Si", "Si", "Si", "Si", "Si", "Si", "Si", "Si", "Si", "Ca", "Ca", "Ca", "Ca", "Ca", "Ag", "Ag", "Ag", "Ag", "Ag", "Ca", "Ag", "Ag", "Ca", "Ag", "Ca", "Ag", "Ca", "Ca", "Ca", "Ca", "Ca", "Ag", "Ag", "Ag", "Ag", "Ca", "Ca", "Ca", "Ca", "Ag", "Ag", "Ag", "Ag", "Ca", "Ca", "Ca", "Ca", "Ag", "Ag", "Ag", "Ag"], "cartesian_positions_angstrom": [[3.872, 7.039, -14.911], [7.668, 7.039, -14.909], [3.845, 10.287, -14.895], [7.693, 10.287, -14.881], [5.769, 4.398, -14.837], [1.923, 4.401, -14.836], [1.926, 1.167, -14.647], [5.768, 1.163, -14.651], [0.004, 2.406, -12.958], [3.843, 2.408, -12.957], [7.692, 5.436, -12.676], [3.847, 5.436, -12.677], [5.769, 7.788, -12.466], [1.924, 7.788, -12.484], [1.924, 11.394, -11.525], [5.769, 11.392, -11.526], [5.77, 3.971, -11.005], [1.924, 3.969, -11.008], [3.85, 1.758, -10.314], [7.691, 1.758, -10.315], [7.694, 9.009, -10.247], [3.846, 9.009, -10.247], [7.695, 6.46, -10.216], [3.847, 6.46, -10.216], [5.77, 9.501, -8.88], [1.924, 9.5, -8.881], [5.771, 1.858, -8.888], [1.924, 1.856, -8.892], [5.771, 5.956, -8.825], [1.924, 5.955, -8.826], [5.771, 3.87, -7.574], [1.924, 3.868, -7.576], [5.77, 11.49, -7.531], [1.924, 11.49, -7.532], [5.77, 7.735, -7.359], [1.924, 7.735, -7.36], [3.847, -0.022, -6.149], [3.847, 3.86, -6.177], [3.847, 7.701, -6.054], [0.001, -0.022, -6.149], [0.001, 3.86, -6.177], [0.001, 7.701, -6.054], [3.846, 1.923, -4.76], [3.846, 5.77, -4.76], [3.846, 9.616, -4.76], [0.0, 1.923, -4.76], [0.0, 5.77, -4.76], [0.0, 9.616, -4.76], [5.77, 9.616, -3.4], [5.77, 1.923, -3.4], [5.77, 5.77, -3.4], [1.923, 9.616, -3.4], [1.923, 1.923, -3.4], [1.923, 5.77, -3.4], [5.77, 11.539, -2.04], [5.77, 3.846, -2.04], [5.77, 7.693, -2.04], [1.923, 11.539, -2.04], [1.923, 3.846, -2.04], [1.923, 7.693, -2.04], [0.0, 7.693, -0.68], [0.0, 0.0, -0.68], [0.0, 3.846, -0.68], [3.846, 7.693, -0.68], [3.846, 0.0, -0.68], [3.846, 3.846, -0.68], [0.0, 9.616, 0.68], [0.0, 1.923, 0.68], [0.0, 5.77, 0.68], [3.846, 9.616, 0.68], [3.846, 1.923, 0.68], [3.846, 5.77, 0.68], [1.923, 5.77, 2.04], [1.923, 9.616, 2.04], [1.923, 1.923, 2.04], [5.77, 5.77, 2.04], [5.77, 9.616, 2.04], [5.77, 1.923, 2.04], [1.923, 7.693, 3.4], [1.923, 11.539, 3.4], [1.923, 3.846, 3.4], [5.77, 7.693, 3.4], [5.77, 11.539, 3.4], [5.77, 3.846, 3.4], [3.846, 3.846, 4.76], [3.846, 7.693, 4.76], [3.846, 0.0, 4.76], [0.0, 3.846, 4.76], [0.0, 7.693, 4.76], [0.0, 0.0, 4.76], [3.846, 5.758, 6.096], [3.846, 9.63, 6.12], [3.846, 1.919, 6.16], [7.691, 5.758, 6.095], [7.691, 9.628, 6.12], [7.691, 1.92, 6.16], [1.922, 5.735, 7.435], [5.769, 5.738, 7.44], [1.921, 9.648, 7.481], [5.768, 9.645, 7.484], [1.922, 1.919, 7.551], [5.768, 1.919, 7.555], [1.914, 7.669, 8.736], [5.77, 7.67, 8.748], [1.919, 3.881, 8.887], [5.77, 3.883, 8.891], [1.916, 11.521, 8.936], [5.772, 11.517, 8.94], [3.835, 7.615, 10.058], [7.694, 7.626, 10.068], [3.843, 3.91, 10.264], [-0.0, 3.922, 10.27], [3.842, 11.516, 10.32], [-0.0, 11.516, 10.338], [3.827, 9.413, 11.509], [0.01, 9.41, 11.536], [3.853, 1.995, 11.622], [3.826, 5.873, 11.629], [0.006, 2.011, 11.632], [7.696, 5.887, 11.632], [5.728, 8.937, 12.888], [1.957, 8.932, 12.945], [1.948, 2.201, 13.006], [5.761, 2.205, 13.007], [5.734, 6.372, 12.984], [1.936, 6.369, 13.026], [3.88, 11.297, 13.765], [0.011, 11.363, 13.759], [0.018, 4.012, 14.538], [3.867, 4.206, 14.558], [7.642, 7.805, 14.759], [4.083, 7.628, 15.099], [2.029, 1.469, 15.405], [5.719, 1.477, 15.413], [1.991, 9.997, 15.803], [5.776, 10.08, 15.927], [2.044, 6.441, 17.444], [2.034, 3.242, 17.478], [5.75, 3.243, 17.492], [0.045, 0.548, 17.544], [0.076, 8.876, 17.576], [5.762, 6.441, 17.566], [3.856, 8.91, 17.59], [3.876, 0.568, 17.671], [1.976, 9.675, 19.926], [5.804, 9.648, 19.9], [3.883, 3.934, 19.905], [0.054, 3.976, 19.794], [1.906, 1.479, 19.887], [5.87, 1.48, 19.882], [3.846, 7.202, 19.902], [0.092, 7.202, 19.869], [1.96, 6.394, 22.258], [5.822, 6.398, 22.217], [3.892, 0.646, 22.224], [0.041, 0.588, 22.248], [1.906, 3.127, 22.218], [5.877, 3.13, 22.21], [3.896, 8.893, 22.276], [0.041, 8.886, 22.261], [1.968, 9.654, 24.657], [5.815, 9.662, 24.662], [3.894, 3.938, 24.513], [0.041, 3.946, 24.572], [1.966, 1.442, 24.551], [5.815, 1.444, 24.551], [3.905, 7.23, 24.608], [0.03, 7.239, 24.613]]}}], "notes_on_the_results": {"notes": ["at electron barriers under 0.11 eV the Fermi level is inside r²SCAN's own conduction band, whose electrons may hold the barrier up", "in 3 of its 4 cells the two crystals have mixed, so the interface isn't abrupt: the barrier there is that of the mixed layer found, and not of the contact's own crystal and face, and the interface energy includes the heat of that reaction, as far as this thin cell and short search let it go", "the search could add or remove atoms at the chemical potentials given, as if from a reservoir, and the interface energy includes what that gained; had the two crystals been their only source, with pure elements left over, the same cells would give 0.16 J/m², or less if those elements reacted in turn"]}, "run_times": ["structure search with the learned potential PET-MAD, 5 runs (121 to 190 atoms): 559 to 1,114 s each on 16 vCPUs (AMD EPYC).", "r²SCAN relaxation in our DFT code, 4 runs (121 to 168 atoms): 56 to 147 s each on 16 vCPUs (AMD EPYC, Intel Xeon).", "r²SCAN single point in our DFT code (129 atoms): 432 s on 16 vCPUs (Intel Xeon).", "r²SCAN single point in our DFT code, 3 runs (121 to 168 atoms): 105 to 141 s each on 16 vCPUs (AMD EPYC, Intel Xeon)."]}